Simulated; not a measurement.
{"formula": "MgRhZn4", "space_group": "F-43m", "property": "electric field gradients and quadrupole couplings", "method": {"name": "r²SCAN", "program": "dft", "known_error": "In our tests on 74 crystals, 83 quadrupole couplings of various elements lay typically 10% from the measured ones, and within 25% four times in five, though small ones can be far off."}, "notes": ["The gradients are for atoms at rest. Vzz is the tensor's principal value of largest size. A coupling is the size of eQVzz/h, for the isotope's tabulated quadrupole moment Q (Stone, IAEA, INDC(NDS)-0833, 2021)."], "structure": {"cell": {"a": 6.982}, "sites": [["Mg", "4a", 0, 0, 0], ["Rh", "4c", 0.25, 0.25, 0.25], ["Zn", "16e", 0.6245, 0.6245, 0.6245]], "relaxed_in": "r²SCAN", "starting_structure": "a calculated one from the Alexandria database"}, "values": {"sites": {"Mg": {"Vzz_1e21_V_per_m2": 0.0}, "Rh": {"Vzz_1e21_V_per_m2": 0.0}, "Zn": {"Vzz_1e21_V_per_m2": -2.04, "asymmetry": 0.0, "Vzz_axis": "along ⟨111⟩", "isotope": "67Zn", "quadrupole_coupling_size_MHz": 6.02, "highest_NQR_line_MHz": 1.81}}}, "ground_state": {"method": "r²SCAN", "program": "dft", "energy_above_hull_meV_per_atom": 66, "magnetic_order": "none"}, "notes_on_the_results": {"notes": ["Among the atoms of Zn, Vzz lies along 4 different directions."]}, "run_times": {"this_property": ["r²SCAN single point with electric field gradients, 2 runs (6 atoms): 24 s (13×13×13 k-mesh) and 27 s (17×17×17 k-mesh) on 4 vCPUs (Intel Xeon)."]}}